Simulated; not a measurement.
{"formula": "Ac2GaSi", "space_group": "P2_1/m", "property": "relaxed structure and formation energy", "method": {"name": "r²SCAN", "program": "dft", "known_error": "On alloys and other crystals with few anions or none in our tests, it missed measured formation enthalpies by 0.05 eV per atom and volumes by 1.5% on average."}, "notes": ["A learned potential took the relaxation's first steps, and DFT finished it. No distortion of lower symmetry was looked for, except any that an order of spins or orbitals brings, so the crystal may be unstable against one.", "The values with spin–orbit coupling rest on a further run, with no atom moved and the spins started along c. All the others leave it out.", "The hull is built from a list of measured and predicted phases of these elements, in the same method. Most of those were relaxed by a learned potential and then loosely by DFT, which in a few left the potential's cell as it was.", "The states at the Fermi level are averaged over about 0.1 eV.", "A label such as Ac1 counts that element's sites, in the structure's order.", "The formation energy is relative to fcc Ac, α-Ga and diamond Si.", "Actinium has no stable isotope, so this crystal is radioactive.", "r²SCAN can give a metal moments that are too large, or that the real one lacks, and can choose the wrong order."], "structure": {"cell": {"a": 6.438, "b": 4.226, "c": 9.291, "beta": 108.55}, "sites": [["Ac", "2e", 0.2129, 0.25, 0.4287], ["Ac", "2e", 0.7172, 0.25, 0.9293], ["Ga", "2e", 0.6539, 0.25, 0.2808], ["Si", "2e", 0.1531, 0.25, 0.7832]], "relaxed_in": "r²SCAN", "before_relaxation": {"source": "a calculated one from the Alexandria database", "space_group": "P2_1/m", "cell": {"a": 6.42, "b": 4.219, "c": 9.265, "beta": 108.56}, "sites": [["Ac", "2e", 0.2111, 0.25, 0.4291], ["Ac", "2e", 0.7161, 0.25, 0.9289], ["Ga", "2e", 0.6529, 0.25, 0.2813], ["Si", "2e", 0.1492, 0.25, 0.7848]]}}, "values": {"formation_energy_eV_per_atom": -0.67, "energy_above_hull_meV_per_atom": 5, "cohesive_energy_eV_per_atom": 4.31, "band_gap_eV": 0.0, "states_at_fermi_level_per_eV_per_atom": 0.44, "unenhanced_sommerfeld_coefficient_mJ_per_K2_per_mol_of_atoms": 1.03, "density_g_per_cm3": 7.65, "volume_Å3_per_atom": 29.95, "magnetic_order": "ferrimagnetic", "kind_of_order_is_decided_in_this_method": true, "net_moment_μB_per_formula_unit": 0.01, "formation_energy_with_spin_orbit_eV_per_atom": -0.672, "band_gap_with_spin_orbit_eV": 0.0, "states_at_fermi_level_with_spin_orbit_per_eV_per_atom": 0.45, "dimensions_of_bonding": 3, "is_polar": false, "nearest_neighbours_Å": {"Ga–Si": 2.61, "Ac–Si": 3.3}, "neighbours": {"Ac1": "3 Si (2 at 3.31 and 1 at 3.44 Å), 4 Ga (2 at 3.32, 1 at 3.42 and 1 at 3.53 Å) and 6 Ac (2 at 4.01, 2 at 4.08 and 2 at 4.09 Å)", "Ac2": "4 Si (2 at 3.30, 1 at 3.45 and 1 at 3.48 Å), 3 Ga (2 at 3.32 and 1 at 3.42 Å) and 6 Ac (2 at 4.04, 2 at 4.05 and 2 at 4.08 Å)", "Ga": "2 Si at 2.61 Å (108° apart) and 7 Ac (4 at 3.32, 2 at 3.42 and 1 at 3.53 Å)", "Si": "2 Ga at 2.61 Å (108° apart) and 7 Ac at 3.30 to 3.48 Å"}, "lowest_mixture_of_other_formulas": [{"formula": "Ac4Si3", "space_group": "I-43d", "share_of_atoms": 0.583, "formation_energy_eV_per_atom": -0.654, "structure_is_by_analogy": true}, {"formula": "Ac2Ga3", "space_group": "Cmcm", "share_of_atoms": 0.417, "formation_energy_eV_per_atom": -0.703, "structure_is_from": "Alexandria"}], "energy_above_that_mixture_meV_per_atom": 5}, "notes_on_the_results": {"notes": ["Another structure of this formula, one from the Materials Project in space group Fm-3m, lies 242 meV per atom above the crystal."]}, "run_times": {"relaxation_and_ground_state": ["The learned potential PET-MAD, first guess at the structure, which DFT may not use (8 atoms): 15 s on 4 vCPUs (AMD EPYC).", "r²SCAN single point, 8 runs (8 atoms): from 19 s (140 k-points, light settings) to 5.8 min (140 k-points, spin-polarised, light settings) on 4 vCPUs (Intel Xeon), summing to 19 min.", "r²SCAN single point, 6 runs: from 25 s (8 atoms, 378 k-points) to 2.1 min (8 atoms, 378 k-points, spin-polarised) on 16 vCPUs (Intel Xeon), summing to 8.4 min.", "r²SCAN relaxation, 4 runs (8 atoms, 168 k-points): from 55 s (5 steps) to 4.0 min (spin-polarised, 8 steps) on 16 vCPUs (Intel Xeon), summing to 11 min.", "r²SCAN single point with band energies, 2 runs (8 atoms, 378 k-points, bands at 272 k-points, spin-polarised): 2.4 to 2.5 min each on 16 vCPUs (Intel Xeon).", "r²SCAN single point with density of states, 2 runs (8 atoms, 105 k-points, 840-point k-mesh for the density of states, spin-polarised): 1.8 to 2.8 min each on 16 vCPUs (Intel Xeon).", "r²SCAN+SOC single point with density of states (8 atoms, 105 k-points, 840-point k-mesh for the density of states): 5.2 min on 16 vCPUs (Intel Xeon).", "Together these used 10 vCPU-hours."]}}